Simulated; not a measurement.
{"series": "Mg on In in InP", "what_changes": "the dopant's concentration, and with it the shape of its ordered array", "about": "These values are gathered from the members' own records, and the series may have further members that aren't given here. A pair of members is compared in the methods that have both. The methods disagree on it if two put it in opposite orders, each by more than any stated margin, and it's otherwise too close to tell if one is within that margin. Signs are counted likewise. A percentage is null where the mean size is within the margin. Agreement between methods doesn't show that they're right.", "quantities": [{"quantity": "free electrons for each dopant, with holes negative", "methods_and_checks": ["Plane-wave PAW calculations in VASP 6.6.1 (our patched build) of ordered supercells with the undoped lattice, on r²SCAN's structures (with rVV10 in a layered host), with no spin–orbit coupling. Our own script unfolds their bands onto the host's."], "members": [{"member": "1.56% of the In sites (3.1×10²⁰ cm⁻³)", "r²SCAN": -1.0, "TASK": -1.0, "LAK": -1.0}, {"member": "3.12% of the In sites (6.1×10²⁰ cm⁻³)", "HSE06": -1.0, "r²SCAN": -1.0, "TASK": -1.0, "LAK": -1.0}, {"member": "3.7% of the In sites (7.3×10²⁰ cm⁻³)", "HSE06": -1.0, "r²SCAN": -1.0, "TASK": -1.0, "LAK": -1.0}, {"member": "6.25% of the In sites (1.2×10²¹ cm⁻³)", "HSE06": -1.0, "r²SCAN": -1.0, "TASK": -1.0, "LAK": -1.0}], "agreement": {"margin": 0.15, "all methods": {"on_each_member's_sign": {"agree": 4, "disagree": 0}, "on_each_pair's_order": {"agree": 0, "disagree": 0, "too_close_to_tell": 6}}, "TASK against r²SCAN": {"on_each_member's_sign": {"agree": 4, "disagree": 0}, "on_each_pair's_order": {"agree": 0, "disagree": 0, "too_close_to_tell": 6}, "mean_difference": 0.0, "mean_absolute_difference_as_percent_of_the_mean_size": 0.0, "mean_absolute_difference_in_changes_between_members_as_percent_of_their_mean_size": null}, "LAK against r²SCAN": {"on_each_member's_sign": {"agree": 4, "disagree": 0}, "on_each_pair's_order": {"agree": 0, "disagree": 0, "too_close_to_tell": 6}, "mean_difference": 0.0, "mean_absolute_difference_as_percent_of_the_mean_size": 0.0, "mean_absolute_difference_in_changes_between_members_as_percent_of_their_mean_size": null}, "HSE06 against r²SCAN": {"on_each_member's_sign": {"agree": 3, "disagree": 0}, "on_each_pair's_order": {"agree": 0, "disagree": 0, "too_close_to_tell": 3}, "mean_difference": 0.0, "mean_absolute_difference_as_percent_of_the_mean_size": 0.0, "mean_absolute_difference_in_changes_between_members_as_percent_of_their_mean_size": null}}}, {"quantity": "the change in the gap between the host's band edges, at the undoped lattice, in eV", "methods_and_checks": ["Plane-wave PAW calculations in VASP 6.6.1 (our patched build) of ordered supercells with the undoped lattice, on r²SCAN's structures (with rVV10 in a layered host), with no spin–orbit coupling. Our own script unfolds their bands onto the host's. None of these functionals has the carriers' dynamical screening, which narrows a real doped crystal's gap, and only the hybrid has part of their exchange. The gap's narrowing by carriers missed our check: for Si in β-Ga₂O₃ and Zn in GaAs, HSE06 gave only about 12% of that inferred from measurements, and the meta-GGAs about 5%. For 11 isovalent dopants in tetrahedral hosts and In₂O₃, HSE06's change of gap, with the lattice free, always had the measured sign, and a median error of 0.02 eV, or 18% (15 to 34% in the meta-GGAs). It missed our check on the differences between one host's dopants. The array's shape matters. For 147 dopants in two shapes of cell, scaled to one concentration, r²SCAN's change of gap differed by a median of 0.012 eV (28% of it), and for one in ten by over 0.04 eV, or more than its own size. The edges are the host's own, at Γ and at Γ, and each is the mean of any states that the dopant splits, at one k-point of the cell. Its own states, a split-off one or another valley may lie further into the gap."], "members": [{"member": "1.56% of the In sites (3.1×10²⁰ cm⁻³)", "r²SCAN": 0.019, "TASK": 0.017, "LAK": 0.014}, {"member": "3.12% of the In sites (6.1×10²⁰ cm⁻³)", "HSE06": 0.03, "r²SCAN": 0.05, "TASK": 0.049, "LAK": 0.043}, {"member": "3.7% of the In sites (7.3×10²⁰ cm⁻³)", "HSE06": 0.021, "r²SCAN": 0.047, "TASK": 0.044, "LAK": 0.039}, {"member": "6.25% of the In sites (1.2×10²¹ cm⁻³)", "HSE06": 0.085, "r²SCAN": 0.116, "TASK": 0.125, "LAK": 0.103}], "agreement": {"margin": 0.01, "all methods": {"on_each_member's_sign": {"agree": 4, "disagree": 0}, "on_each_pair's_order": {"agree": 5, "disagree": 0, "too_close_to_tell": 1}}, "TASK against r²SCAN": {"on_each_member's_sign": {"agree": 4, "disagree": 0}, "on_each_pair's_order": {"agree": 5, "disagree": 0, "too_close_to_tell": 1}, "mean_difference": 0.00075, "mean_absolute_difference_as_percent_of_the_mean_size": 6.5, "mean_absolute_difference_in_changes_between_members_as_percent_of_their_mean_size": 12.6}, "LAK against r²SCAN": {"on_each_member's_sign": {"agree": 4, "disagree": 0}, "on_each_pair's_order": {"agree": 5, "disagree": 0, "too_close_to_tell": 1}, "mean_difference": -0.00825, "mean_absolute_difference_as_percent_of_the_mean_size": 14.2, "mean_absolute_difference_in_changes_between_members_as_percent_of_their_mean_size": 8.5}, "HSE06 against r²SCAN": {"on_each_member's_sign": {"agree": 3, "disagree": 0}, "on_each_pair's_order": {"agree": 2, "disagree": 0, "too_close_to_tell": 1}, "mean_difference": -0.0257, "mean_absolute_difference_as_percent_of_the_mean_size": 36.2, "mean_absolute_difference_in_changes_between_members_as_percent_of_their_mean_size": 15.9}}}, {"quantity": "the change in the gap once the lattice is free, in eV", "methods_and_checks": ["Plane-wave PAW calculations in VASP 6.6.1 (our patched build) of ordered supercells with the undoped lattice, on r²SCAN's structures (with rVV10 in a layered host), with no spin–orbit coupling. Our own script unfolds their bands onto the host's. None of these functionals has the carriers' dynamical screening, which narrows a real doped crystal's gap, and only the hybrid has part of their exchange. The gap's narrowing by carriers missed our check: for Si in β-Ga₂O₃ and Zn in GaAs, HSE06 gave only about 12% of that inferred from measurements, and the meta-GGAs about 5%. For 11 isovalent dopants in tetrahedral hosts and In₂O₃, HSE06's change of gap, with the lattice free, always had the measured sign, and a median error of 0.02 eV, or 18% (15 to 34% in the meta-GGAs). It missed our check on the differences between one host's dopants. The array's shape matters. For 147 dopants in two shapes of cell, scaled to one concentration, r²SCAN's change of gap differed by a median of 0.012 eV (28% of it), and for one in ten by over 0.04 eV, or more than its own size. The edges are the host's own, at Γ and at Γ, and each is the mean of any states that the dopant splits, at one k-point of the cell. Its own states, a split-off one or another valley may lie further into the gap. To that is added the undoped host's change of gap, in r²SCAN, under the strain that would free the doped cell."], "members": [{"member": "1.56% of the In sites (3.1×10²⁰ cm⁻³)", "r²SCAN": 0.025, "TASK": 0.024, "LAK": 0.02}, {"member": "3.12% of the In sites (6.1×10²⁰ cm⁻³)", "HSE06": 0.043, "r²SCAN": 0.063, "TASK": 0.062, "LAK": 0.056}, {"member": "3.7% of the In sites (7.3×10²⁰ cm⁻³)", "HSE06": 0.037, "r²SCAN": 0.062, "TASK": 0.059, "LAK": 0.055}, {"member": "6.25% of the In sites (1.2×10²¹ cm⁻³)", "HSE06": 0.11, "r²SCAN": 0.142, "TASK": 0.15, "LAK": 0.129}], "agreement": {"margin": 0.01, "all methods": {"on_each_member's_sign": {"agree": 4, "disagree": 0}, "on_each_pair's_order": {"agree": 5, "disagree": 0, "too_close_to_tell": 1}}, "TASK against r²SCAN": {"on_each_member's_sign": {"agree": 4, "disagree": 0}, "on_each_pair's_order": {"agree": 5, "disagree": 0, "too_close_to_tell": 1}, "mean_difference": 0.00075, "mean_absolute_difference_as_percent_of_the_mean_size": 4.5, "mean_absolute_difference_in_changes_between_members_as_percent_of_their_mean_size": 9.4}, "LAK against r²SCAN": {"on_each_member's_sign": {"agree": 4, "disagree": 0}, "on_each_pair's_order": {"agree": 5, "disagree": 0, "too_close_to_tell": 1}, "mean_difference": -0.008, "mean_absolute_difference_as_percent_of_the_mean_size": 11.0, "mean_absolute_difference_in_changes_between_members_as_percent_of_their_mean_size": 6.8}, "HSE06 against r²SCAN": {"on_each_member's_sign": {"agree": 3, "disagree": 0}, "on_each_pair's_order": {"agree": 2, "disagree": 0, "too_close_to_tell": 1}, "mean_difference": -0.0257, "mean_absolute_difference_as_percent_of_the_mean_size": 28.8, "mean_absolute_difference_in_changes_between_members_as_percent_of_their_mean_size": 15.0}}}, {"quantity": "the Fermi level's depth into the valence band, in eV", "methods_and_checks": ["Plane-wave PAW calculations in VASP 6.6.1 (our patched build) of ordered supercells with the undoped lattice, on r²SCAN's structures (with rVV10 in a layered host), with no spin–orbit coupling. Our own script unfolds their bands onto the host's. The rise of the absorption edge, or of the Fermi level over the valence edge, missed our check: for 10 donors in oxides and GaN, HSE06's was always above the measured one, by a median of 0.24 eV, or 82%, and the meta-GGAs' by 0.23 to 0.29 eV. It had the right order in 39 of the 41 pairs of one lab's samples that differ by over 0.05 eV. Between two shapes of cell, for 120 donors and acceptors in r²SCAN, the dopant's effect on the Fermi level differed by a median of 0.006 eV (2% of its depth), and for one in ten by over 0.04 eV (9%). Its effect on the mass differed by under 4% of the mass for nine in ten."], "members": [{"member": "1.56% of the In sites (3.1×10²⁰ cm⁻³)", "r²SCAN": 0.109, "TASK": 0.113, "LAK": 0.102}, {"member": "3.12% of the In sites (6.1×10²⁰ cm⁻³)", "HSE06": 0.178, "r²SCAN": 0.168, "TASK": 0.175, "LAK": 0.158}, {"member": "3.7% of the In sites (7.3×10²⁰ cm⁻³)", "HSE06": 0.201, "r²SCAN": 0.185, "TASK": 0.193, "LAK": 0.175}, {"member": "6.25% of the In sites (1.2×10²¹ cm⁻³)", "HSE06": 0.271, "r²SCAN": 0.252, "TASK": 0.263, "LAK": 0.239}], "agreement": {"margin": 0.03, "all methods": {"on_each_member's_sign": {"agree": 4, "disagree": 0}, "on_each_pair's_order": {"agree": 5, "disagree": 0, "too_close_to_tell": 1}}, "TASK against r²SCAN": {"on_each_member's_sign": {"agree": 4, "disagree": 0}, "on_each_pair's_order": {"agree": 5, "disagree": 0, "too_close_to_tell": 1}, "mean_difference": 0.0075, "mean_absolute_difference_as_percent_of_the_mean_size": 4.2, "mean_absolute_difference_in_changes_between_members_as_percent_of_their_mean_size": 4.9}, "LAK against r²SCAN": {"on_each_member's_sign": {"agree": 4, "disagree": 0}, "on_each_pair's_order": {"agree": 5, "disagree": 0, "too_close_to_tell": 1}, "mean_difference": -0.01, "mean_absolute_difference_as_percent_of_the_mean_size": 5.6, "mean_absolute_difference_in_changes_between_members_as_percent_of_their_mean_size": 4.0}, "HSE06 against r²SCAN": {"on_each_member's_sign": {"agree": 3, "disagree": 0}, "on_each_pair's_order": {"agree": 2, "disagree": 0, "too_close_to_tell": 1}, "mean_difference": 0.015, "mean_absolute_difference_as_percent_of_the_mean_size": 7.4, "mean_absolute_difference_in_changes_between_members_as_percent_of_their_mean_size": 10.7}}}, {"quantity": "the holes' optical mass, in free electron masses", "methods_and_checks": ["Plane-wave PAW calculations in VASP 6.6.1 (our patched build) of ordered supercells with the undoped lattice, on r²SCAN's structures (with rVV10 in a layered host), with no spin–orbit coupling. Our own script unfolds their bands onto the host's. The masses missed our check against measured plasma energies: for 10 pairs of host and dopant, HSE06's median error was 32%, and the meta-GGAs' 19 to 34%. In HSE06, Mo in In₂O₃ got no mass, and counts as a miss. P in Ge was within 1%, Sn in In₂O₃ about 10% too light, C in GaAs 45% too heavy, and Nb in SrTiO₃ 65% too light. Two labs' masses for Al in ZnO themselves differ by a factor of 1.8. Between two shapes of cell, for 120 donors and acceptors in r²SCAN, the dopant's effect on the Fermi level differed by a median of 0.006 eV (2% of its depth), and for one in ten by over 0.04 eV (9%). Its effect on the mass differed by under 4% of the mass for nine in ten."], "members": [{"member": "1.56% of the In sites (3.1×10²⁰ cm⁻³)", "r²SCAN": 0.498, "TASK": 0.49, "LAK": 0.541}, {"member": "3.12% of the In sites (6.1×10²⁰ cm⁻³)", "HSE06": 0.498, "r²SCAN": 0.52, "TASK": 0.507, "LAK": 0.56}, {"member": "3.7% of the In sites (7.3×10²⁰ cm⁻³)", "HSE06": 0.506, "r²SCAN": 0.531, "TASK": 0.517, "LAK": 0.571}, {"member": "6.25% of the In sites (1.2×10²¹ cm⁻³)", "HSE06": 0.542, "r²SCAN": 0.569, "TASK": 0.552, "LAK": 0.606}], "agreement": {"margin": 0.04, "all methods": {"on_each_member's_sign": {"agree": 4, "disagree": 0}, "on_each_pair's_order": {"agree": 2, "disagree": 0, "too_close_to_tell": 4}}, "TASK against r²SCAN": {"on_each_member's_sign": {"agree": 4, "disagree": 0}, "on_each_pair's_order": {"agree": 2, "disagree": 0, "too_close_to_tell": 4}, "mean_difference": -0.013, "mean_absolute_difference_as_percent_of_the_mean_size": 2.5, "mean_absolute_difference_in_changes_between_members_as_percent_of_their_mean_size": null}, "LAK against r²SCAN": {"on_each_member's_sign": {"agree": 4, "disagree": 0}, "on_each_pair's_order": {"agree": 2, "disagree": 0, "too_close_to_tell": 4}, "mean_difference": 0.04, "mean_absolute_difference_as_percent_of_the_mean_size": 7.6, "mean_absolute_difference_in_changes_between_members_as_percent_of_their_mean_size": null}, "HSE06 against r²SCAN": {"on_each_member's_sign": {"agree": 3, "disagree": 0}, "on_each_pair's_order": {"agree": 1, "disagree": 0, "too_close_to_tell": 2}, "mean_difference": -0.0247, "mean_absolute_difference_as_percent_of_the_mean_size": 4.6, "mean_absolute_difference_in_changes_between_members_as_percent_of_their_mean_size": null}}}, {"quantity": "the holes' optical mass over that of the undoped host's rigid bands with as many, less one, in %", "methods_and_checks": ["Plane-wave PAW calculations in VASP 6.6.1 (our patched build) of ordered supercells with the undoped lattice, on r²SCAN's structures (with rVV10 in a layered host), with no spin–orbit coupling. Our own script unfolds their bands onto the host's. Between two shapes of cell, for 120 donors and acceptors in r²SCAN, the dopant's effect on the Fermi level differed by a median of 0.006 eV (2% of its depth), and for one in ten by over 0.04 eV (9%). Its effect on the mass differed by under 4% of the mass for nine in ten."], "members": [{"member": "1.56% of the In sites (3.1×10²⁰ cm⁻³)", "r²SCAN": 3.0, "TASK": 3.0, "LAK": 3.0}, {"member": "3.12% of the In sites (6.1×10²⁰ cm⁻³)", "HSE06": 2.0, "r²SCAN": 3.0, "TASK": 4.0, "LAK": 3.0}, {"member": "3.7% of the In sites (7.3×10²⁰ cm⁻³)", "HSE06": 3.0, "r²SCAN": 5.0, "TASK": 5.0, "LAK": 5.0}, {"member": "6.25% of the In sites (1.2×10²¹ cm⁻³)", "HSE06": 5.0, "r²SCAN": 7.0, "TASK": 7.0, "LAK": 6.0}], "agreement": {"margin": 8.0, "all methods": {"on_each_member's_sign": {"agree": 0, "disagree": 0, "too_close_to_tell": 4}, "on_each_pair's_order": {"agree": 0, "disagree": 0, "too_close_to_tell": 6}}, "TASK against r²SCAN": {"on_each_member's_sign": {"agree": 0, "disagree": 0, "too_close_to_tell": 4}, "on_each_pair's_order": {"agree": 0, "disagree": 0, "too_close_to_tell": 6}, "mean_difference": 0.25, "mean_absolute_difference_as_percent_of_the_mean_size": null, "mean_absolute_difference_in_changes_between_members_as_percent_of_their_mean_size": null}, "LAK against r²SCAN": {"on_each_member's_sign": {"agree": 0, "disagree": 0, "too_close_to_tell": 4}, "on_each_pair's_order": {"agree": 0, "disagree": 0, "too_close_to_tell": 6}, "mean_difference": -0.25, "mean_absolute_difference_as_percent_of_the_mean_size": null, "mean_absolute_difference_in_changes_between_members_as_percent_of_their_mean_size": null}, "HSE06 against r²SCAN": {"on_each_member's_sign": {"agree": 0, "disagree": 0, "too_close_to_tell": 3}, "on_each_pair's_order": {"agree": 0, "disagree": 0, "too_close_to_tell": 3}, "mean_difference": -1.67, "mean_absolute_difference_as_percent_of_the_mean_size": null, "mean_absolute_difference_in_changes_between_members_as_percent_of_their_mean_size": null}}}, {"quantity": "the rise of the vertical absorption edge with holes, at the undoped lattice, in eV", "methods_and_checks": ["Plane-wave PAW calculations in VASP 6.6.1 (our patched build) of ordered supercells with the undoped lattice, on r²SCAN's structures (with rVV10 in a layered host), with no spin–orbit coupling. Our own script unfolds their bands onto the host's. None of these functionals has the carriers' dynamical screening, which narrows a real doped crystal's gap, and only the hybrid has part of their exchange. The rise of the absorption edge, or of the Fermi level over the valence edge, missed our check: for 10 donors in oxides and GaN, HSE06's was always above the measured one, by a median of 0.24 eV, or 82%, and the meta-GGAs' by 0.23 to 0.29 eV. It had the right order in 39 of the 41 pairs of one lab's samples that differ by over 0.05 eV."], "members": [{"member": "1.56% of the In sites (3.1×10²⁰ cm⁻³)", "r²SCAN": 0.22, "TASK": 0.215, "LAK": 0.198}, {"member": "3.12% of the In sites (6.1×10²⁰ cm⁻³)", "HSE06": 0.353, "r²SCAN": 0.358, "TASK": 0.355, "LAK": 0.328}, {"member": "3.7% of the In sites (7.3×10²⁰ cm⁻³)", "HSE06": 0.384, "r²SCAN": 0.39, "TASK": 0.383, "LAK": 0.356}, {"member": "6.25% of the In sites (1.2×10²¹ cm⁻³)", "HSE06": 0.577, "r²SCAN": 0.585, "TASK": 0.589, "LAK": 0.537}], "agreement": {"margin": 0.03, "all methods": {"on_each_member's_sign": {"agree": 4, "disagree": 0}, "on_each_pair's_order": {"agree": 5, "disagree": 0, "too_close_to_tell": 1}}, "TASK against r²SCAN": {"on_each_member's_sign": {"agree": 4, "disagree": 0}, "on_each_pair's_order": {"agree": 5, "disagree": 0, "too_close_to_tell": 1}, "mean_difference": -0.00275, "mean_absolute_difference_as_percent_of_the_mean_size": 1.2, "mean_absolute_difference_in_changes_between_members_as_percent_of_their_mean_size": 3.1}, "LAK against r²SCAN": {"on_each_member's_sign": {"agree": 4, "disagree": 0}, "on_each_pair's_order": {"agree": 5, "disagree": 0, "too_close_to_tell": 1}, "mean_difference": -0.0335, "mean_absolute_difference_as_percent_of_the_mean_size": 8.6, "mean_absolute_difference_in_changes_between_members_as_percent_of_their_mean_size": 7.3}, "HSE06 against r²SCAN": {"on_each_member's_sign": {"agree": 3, "disagree": 0}, "on_each_pair's_order": {"agree": 3, "disagree": 0}, "mean_difference": -0.00633, "mean_absolute_difference_as_percent_of_the_mean_size": 1.4, "mean_absolute_difference_in_changes_between_members_as_percent_of_their_mean_size": 1.3}}}, {"quantity": "the lattice's mean linear strain over the dopants' density, in Å³", "methods_and_checks": ["r²SCAN in VASP 6.6.1 (our patched build): the stress of an ordered supercell, relaxed at the undoped lattice, over the host's stiffness. Against measured lattices, for 17 dopants in Si, Ge, diamond, GaAs, GaSb and two oxides, the median error in the strain over the dopants' density was 0.25 Å³, or 9%, with every sign right, which passed our check. In those oxides, Nb's in SrTiO₃ was 1% too large, and Sn's in In₂O₃ 37% too small. It has no layered host."], "members": [{"member": "1.56% of the In sites (3.1×10²⁰ cm⁻³)", "r²SCAN": -1.23}, {"member": "3.12% of the In sites (6.1×10²⁰ cm⁻³)", "r²SCAN": -1.23}, {"member": "3.7% of the In sites (7.3×10²⁰ cm⁻³)", "r²SCAN": -1.23}, {"member": "6.25% of the In sites (1.2×10²¹ cm⁻³)", "r²SCAN": -1.18}]}]}